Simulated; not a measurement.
{"molecule": "Sc(NH2)3", "what": "The cross section and rate for the ionisation of triamidoscandium by electrons, with its polarisability, in the gas", "formula": "H6N3Sc", "ligands": {"NH2": "amido"}, "about": "Each species is calculated as one molecule in vacuum, in its lowest form found. Molecules are chosen to fill series, and some have never been made.", "series": ["The ions of M(NH2)3, in the gas", "The ions of ScX3, in the gas", "The ions of ScH₃₋ₙ(NH2)ₙ, in the gas", "The ions of ScEt₃₋ₙ(NH2)ₙ, in the gas", "The ions of ScBr₃₋ₙ(NH2)ₙ, in the gas", "The ions of Sc(NH2)ₙ, in the gas", "The ions of Sc(NH2)₃₋ₙ(NMe2)ₙ, in the gas", "The ions of Sc(NH2)₃₋ₙ(OEt)ₙ, in the gas"], "method": {"structure": "The lowest form found of the neutral, a singlet, from starts that the learned potential OrbMol-v2 proposed. It was relaxed in ωB97X-D3(BJ), in PySCF.", "cross_section": "The binary-encounter-Bethe (BEB) model of Kim and Rudd (Phys. Rev. A 50, 3954), a formula with no fitted constant, on the binding and kinetic energies of Hartree–Fock orbitals from PySCF 2.15.1. Those are in def2-TZVP. The level with the largest share (100%) of the orbital that ωB97X-D3(BJ)'s ion lacks is moved to ωB97M-V's vertical ionisation energy, as is any that lies above that, and the others keep Hartree–Fock's energies, which are often too deep. The rates depend strongly on those levels, so they're rougher than the peak. It's the total over all the ions that a collision gives, but leaves out excitation followed by autoionisation. Orbitals of like energies are listed together. Atoms beyond Ne have that basis uncontracted, and SBKJC core potentials, after Huo and Kim (Chem. Phys. Lett. 319, 576). Ionisation from those cores is left out.", "on_G₀W₀'s_levels": "The same sum, on ωB97X-D3(BJ)'s orbitals in that basis, with their binding energies from PySCF's G₀W₀ (density-fitted, by analytic continuation), and with no level moved. Each estimates a band of the photoelectron spectrum, without spin–orbit coupling, though beyond about 20 eV a real band often breaks up into satellites. Levels that DFT puts deeper than 40 eV only keep DFT's energies, and are marked so. A level's make-up is Löwdin's, in the free atoms' orbitals.", "dipole_and_polarisability": "ωB97M-V without its VV10 term, in PySCF, with all electrons in x2c-TZVPPall and diffuse functions. The polarisability is the electronic part alone, from the dipole in small static fields."}, "checks_against_measurements": ["On 1 measured peak cross section of a transition metal's compound, BEB on Hartree–Fock's levels is off by 0.30 Å² (2.0%), but that is too few to judge. BEB on G₀W₀'s levels is off by 9.7%.", "The rates, and the cross sections away from the peak, aren't checked.", "On 23 measured first photoelectron bands of transition metals' compounds (mostly closed shells), G₀W₀ is off by a mean of 0.25 eV (2.6%) and at most 0.7 eV, which passes the limit of 5% that was set beforehand. Their deeper levels aren't checked.", "On 16 measured polarisabilities (of hydrides, halides, three metallocenes and OsO4), ωB97M-V is off by a mean of 0.31 Å³ (3.6%), which passes the limit of 6% that was set beforehand, as do its trends. It had no case like this one, so this counts as unchecked."], "vertical_ionisation_energy_eV": {"ωB97M-V": 9.04, "PBE0-D3(BJ)": 8.45, "r²SCAN-D4": 8.13, "B2GP-PLYP-D3(BJ)": 8.86, "CCSD(T)": 9.1}, "Hartree–Fock_orbitals_[binding_eV,kinetic_eV,electrons]": [[10.0, 36.9, 2, "moved to the ionisation energy"], [10.1, 38.1, 4], [13.3, 45.9, 4], [14.1, 40.0, 2], [16.4, 34.4, 6], [29.0, 50.0, 6], [43.5, 56.6, 6], [71.1, 32.5, 2], [421.6, 601.9, 6]], "BEB_cross_section_Å²": {"10 eV": 0.148, "12 eV": 0.917, "15 eV": 2.24, "20 eV": 4.76, "30 eV": 8.12, "50 eV": 10.9, "70 eV": 11.6, "100 eV": 11.4, "200 eV": 9.18, "500 eV": 5.47, "1000 eV": 3.33}, "its_peak": {"eV": 76, "Å²": 11.6}, "BEB_rate_coefficient_for_Maxwellian_electrons_m³_per_s": {"kT = 2 eV": {"value": 4.3e-16, "with_the_methods'_highest_and_lowest_ionisation_energies": [4.2e-16, 6e-16]}, "kT = 3 eV": {"value": 3.1e-15, "with_the_methods'_highest_and_lowest_ionisation_energies": [3e-15, 3.8e-15]}, "kT = 5 eV": {"value": 1.8e-14, "with_the_methods'_highest_and_lowest_ionisation_energies": [1.8e-14, 2e-14]}, "kT = 10 eV": {"value": 8.5e-14, "with_the_methods'_highest_and_lowest_ionisation_energies": [8.5e-14, 9.1e-14]}}, "on_G₀W₀'s_levels": {"G₀W₀_levels_[binding_eV,kinetic_eV,electrons,make-up]": [[9.2, 39.5, 6, "88% N 2p"], [11.9, 48.5, 4, "74% N 2p"], [12.7, 41.5, 2, "72% N 2p"], [15.5, 35.3, 6, "64% N 2p, 33% H 1s"], [25.1, 50.7, 6, "61% N 2s, 30% H 1s"], [38.0, 56.0, 6, "97% Sc 3p"], [60.8, 32.1, 2, "97% Sc 3s", "DFT's"], [390.5, 601.4, 6, "100% N 1s", "DFT's"]], "BEB_cross_section_Å²": {"10 eV": 0.348, "12 eV": 1.23, "15 eV": 2.94, "20 eV": 5.8, "30 eV": 9.46, "50 eV": 12.4, "70 eV": 13.1, "100 eV": 12.8, "200 eV": 10.2, "500 eV": 6.06, "1000 eV": 3.68}, "its_peak": {"eV": 74, "Å²": 13.1}, "BEB_rate_coefficient_for_Maxwellian_electrons_m³_per_s": {"kT = 2 eV": 6e-16, "kT = 3 eV": 4.1e-15, "kT = 5 eV": 2.2e-14, "kT = 10 eV": 1e-13}, "agreement": "Its first level, at 9.08 eV, is within 1% of ωB97M-V's vertical ionisation energy. Its peak is 13% above that on Hartree–Fock's levels, and its rate at kT = 3 eV is 32% above theirs."}, "in_ωB97M-V": {"dipole_moment_D": 0.0, "mean_polarisability_Å³": 9.92}, "atoms_in_ωB97X-D3(BJ)_Å": "Sc 0.000 0.000 0.000; N 1.463 0.566 -1.241; H 2.459 0.499 -1.070; H 1.347 0.974 -2.161; N 0.449 -0.785 1.784; H 1.377 -0.922 2.166; H -0.209 -1.121 2.477; N -1.912 0.221 -0.542; H -2.252 0.597 -1.419; H -2.726 -0.020 0.011", "run_times": ["ωB97X-D3(BJ) relaxations of a neutral species, with its vibrations, and its single points in four functionals and with spin–orbit coupling, and its ions at that structure, its Hartree–Fock orbitals and its dipole in small fields, in PySCF (10 atoms): 420 s on 4 vCPUs (Intel Xeon).", "ωB97X-D3(BJ) single points of a neutral and its cation, with the neutral's Hartree–Fock orbitals and G0W0 levels, in PySCF (10 atoms): 51 s on 4 vCPUs (AMD EPYC)."]}